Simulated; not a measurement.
{"formula": "SnSe", "space_group": "P2_1/m", "property": "dielectric response", "method": {"name": "r²SCAN perturbation theory for the field, and r²SCAN+rVV10 finite displacements for the vibrations, at 0 K", "program": "dft", "known_error": "In our tests against measurements, in r²SCAN, electronic permittivities of main-group and closed-shell compounds were typically 4% too high (65 crystals), and static ones over 40 were from 6 to 130% too high, the largest worst (8, mostly measured at room temperature)."}, "notes": ["In our tests on crystals that have gaps under 1.5 eV and no Pb or Bi, the electronic permittivity was up to 40% off.", "The indices and the reflectance, at normal incidence, hold well below the gap and above the vibrations, and the polarisability is by Clausius and Mossotti's relation. A single permittivity is a mean over directions, and the single index and the reflectance follow from the mean electronic permittivity. The principal indices are listed lowest first, and the birefringence is their spread.", "Tensors have x along a and y in the plane of a and b, and a Born tensor is that of the atom at its site's listed position, with a row for each direction of the field.", "The listed frequencies are harmonic, at Γ and transverse, with each degenerate set given once. Stability away from Γ wasn't calculated.", "The values leave out spin–orbit coupling."], "caution": "Some of these results are doubtful; see the notes after them.", "values": {"static_permittivity": 52.5, "electronic_permittivity": 17.4, "ionic_permittivity": 35.1, "refractive_index": 4.17, "principal_refractive_indices": [3.885, 4.144, 4.466], "birefringence": 0.58, "reflectance_below_the_gap": 0.376, "electronic_polarisability_Å3_per_formula_unit": 10.8, "static_permittivity_tensor": [[37.4, 0, 1.6], [0, 89.6, 0], [1.6, 0, 30.5]], "electronic_permittivity_tensor": [[17.0, 0, 0.5], [0, 19.9, 0], [0.5, 0, 15.2]], "born_charges_e": [{"site": "Sn", "mean": 4.05, "tensor": [[3.8, 0, 0.07], [0, 4.69, 0], [0.16, 0, 3.65]]}, {"site": "Se", "mean": -4.05, "tensor": [[-3.8, 0, -0.07], [0, -4.69, 0], [-0.16, 0, -3.65]]}], "infrared_active_frequencies_cm-1": [78, 117, 130], "permittivity_that_each_adds": [23.2, 6.78, 5.1], "other_optical_frequencies_cm-1": [38, 53, 86, 123, 125, 165], "highest_polar_longitudinal_frequency_cm-1": 184}, "measured": ["Measured on SnSe (Pnma): electronic permittivity 16 (single crystal, along c, 295 K, far-infrared reflectance).", "Measured on SnSe (Pnma): electronic permittivity 18 (single crystal, along b, 295 K, far-infrared reflectance).", "Measured on SnSe (orthorhombic distorted rock salt, Pnma): refractive index 3.9 (300 K).", "Measured on SnSe (Pnma): refractive index 3.8 (at 589 nm).", "Measured on SnSe (orthorhombic, distorted NaCl, Pnma): static permittivity 45."], "structure": {"cell": {"a": 4.412, "b": 4.167, "c": 6.159, "beta": 108.83}, "sites": [["Sn", "2e", 0.208, 0.25, 0.2369], ["Se", "2e", 0.3439, 0.25, 0.7058]], "relaxed_in": "r²SCAN+rVV10", "starting_structure": "a calculated one from the Alexandria database"}, "ground_state": {"method": "r²SCAN+rVV10", "program": "dft", "energy_above_hull_meV_per_atom": 16, "magnetic_order": "none"}, "notes_on_the_results": {"notes": ["The least direct gap is only 0.87 eV in r²SCAN+rVV10, whose gaps are usually too narrow, so the electronic permittivity and the figures that grow with it may be too large. In our tests r²SCAN's ε∞ was 7% above measurement in GaAs, but 29% in Cu₂O, whose band edge has d states.", "Of the 35.1 that the ions add to the mean permittivity, 23.2 comes from the vibration at 78 cm⁻¹ (kinetic energy 60% Se and 40% Sn), 6.78 from that at 117 cm⁻¹ (60% Se and 40% Sn) and 5.10 from that at 130 cm⁻¹ (60% Se and 40% Sn). The polar vibrations' mean frequency, weighted by what each adds and taken over inverse squares, is 87 cm⁻¹.", "The lowest optical vibration's kinetic energy is 87% Sn and 13% Se, and the highest one's 68% Se and 32% Sn.", "The structure's symmetry forbids piezoelectricity.", "The remaining notes are on the crystal's structure and ground state.", "The crystal lies 16 meV per atom above another structure of this formula, one from the Materials Project in space group Pnma.", "In r²SCAN+rVV10, a gap as narrow as this crystal's is often half the real one, or less."]}, "run_times": {"this_property": ["r²SCAN+rVV10 finite-difference Γ-point phonons with their ground state (4 atoms, 216 k-points): 44 s on 16 vCPUs (Intel Xeon).", "r²SCAN DFPT permittivity and Born charges with their ground state (4 atoms, 216 k-points, 480-point k-mesh for the density and further k-points of its own for the field's response): 44 s on 16 vCPUs (AMD EPYC).", "Together these used 23 vCPU-minutes."]}}